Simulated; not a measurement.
{"material": "Al0.75Sc0.25N with Zn on 18.8% of the cation sites and compensating vacancies on 6.25% of the N sites, stress-free", "series": ["Wurtzites with 9 Zn on cation sites and 3 anion vacancies, in a cell of 48 formula units, stress-free: the host changes", "Al0.75Sc0.25N with 9 X on cation sites and 3 anion vacancies, in a cell of 48 formula units, stress-free: the element X changes", "Al0.75Sc0.25N with 3n Zn on cation sites and n anion vacancies, in a cell of 48 formula units, stress-free: the number n changes"], "method": "Plane-wave PAW DFT in our DFT code, with static nuclei, in a neutral periodic cell of 48 formula units, Al27Sc12Zn9N45. Structures were searched with the learned potential PET-MAD, which also proposed the steps, and relaxed on r²SCAN+rVV10's forces at the k-point (¼, ¼, ¼). Values in r²SCAN, PBEsol and LDA are each relaxed again in that functional, on its own lattice, and HSE06's are single points on the r²SCAN+rVV10 structures. Energies, gaps and charges are taken on four k-points that include Γ, after a search for lower electronic states, which also tries spin in the main method, and in the others if the gap is narrow. A gap is between the last filled and the first empty level there, a defect's included. The smooth cutoff is centred at 570 eV, or 510 eV in HSE06. The cell's size and c/a are free, and it keeps its hexagonal or cubic shape. The cations are in one fixed quasi-random arrangement. Coordinations are Hoppe's effective ones, with their weighted bond lengths. PET-MAD tried each compensating vacancy or guest anion on each site in turn, separately in each stress-free phase. The layered structure is the wurtzite's own cell, relaxed with each column's mean buckling held at zero, so it needn't be a minimum. Rock salt and zinc blende have a quasi-random arrangement of their own. Two cells' levels are lined up by the mean electrostatic potential at their N atoms. There is no vibrational, surface or interface energy.", "known_errors": ["The checks against measurements give mean differences, for r²SCAN+rVV10 unless another method is named. Our marks were set beforehand. A value's is in brackets, and changes between compositions or stresses have to be within 50% of their size, with 80% going the right way.", "The lattice constant a, against AlScN and GaScN films: 0.8% off on 13 values (mark 1%); the changes are 31% off; 9 of 9 go the right way. This met our marks.", "The ratio c/a, against AlScN, AlBN, GaScN and ZnMgO films: 0.9% off on 20 values (mark 1.5%); the changes are 33% off; 12 of 12 go the right way. This met our marks.", "The HSE06 gap, against AlScN, AlBN, AlYN and ZnMgO films: 12% off on 13 values (mark 10%); the changes are 39% off; 7 of 8 go the right way. This missed our marks.", "The dopant's share past which rock salt is lower than wurtzite, against where it first appears in films: 33% off on 4 values (mark 25%). This missed our marks. It's 49% against 35 to 40% in AlScN, 37% against 58% in ZnMgO, and 19% against 30% in AlCrN.", "Other dopants weren't checked, nor the effects of vacancies or strain.", "VASP's r²SCAN+rVV10 differs by 1% on 7 energies (of 339 meV per formula unit on average).", "In undoped crystals, on 33 energies (of 350 meV per formula unit on average), the differences from the RPA are 3% for r²SCAN+rVV10, 5% for r²SCAN, 9% for PBEsol, 6% for LDA and 4% for HSE06.", "A doped cell's stress-free phases are searched twice, the second time harder. So a lower form may remain.", "Another quasi-random arrangement of the dopants changed 36 energies between phases by 5% on average, and 27 meV per formula unit at most."], "energy_over_the_wurtzite_phase_meV_per_formula_unit": {"layered hexagonal (held flat)": {"r²SCAN+rVV10": 44.9, "r²SCAN": 58.0, "PBEsol": 24.3, "LDA": 14.8, "HSE06": 52.4, "methods_agree_on_the_sign": "yes"}, "rock salt": {"r²SCAN+rVV10": 83.2, "r²SCAN": 129.4, "PBEsol": 33.5, "LDA": 12.6, "HSE06": 106.8, "methods_agree_on_the_sign": "yes"}, "zinc blende": {"r²SCAN+rVV10": 94.4, "r²SCAN": 95.8, "PBEsol": 86.2, "LDA": 88.7, "HSE06": 106.9, "methods_agree_on_the_sign": "yes"}}, "lowest_of_these": {"r²SCAN+rVV10": "wurtzite", "r²SCAN": "wurtzite", "PBEsol": "wurtzite", "LDA": "wurtzite", "HSE06": "wurtzite"}, "changes": {"from": "AlN with Sc on 25% of the cation sites, stress-free", "the layered hexagonal (held flat) phase's energy over the wurtzite phase's, in meV per formula unit": {"r²SCAN+rVV10": -66.7, "r²SCAN": -64.3, "PBEsol": -50.5, "LDA": -51.6, "HSE06": -57.3, "methods_agree_on_the_sign": "yes"}, "the rock salt phase's energy over the wurtzite phase's, in meV per formula unit": {"r²SCAN+rVV10": -74.5, "r²SCAN": -73.0, "PBEsol": -41.0, "LDA": -40.8, "HSE06": -53.5, "methods_agree_on_the_sign": "yes"}, "the zinc blende phase's energy over the wurtzite phase's, in meV per formula unit": {"r²SCAN+rVV10": -5.4, "r²SCAN": -3.1, "PBEsol": -7.2, "LDA": -7.8, "HSE06": 3.2, "methods_agree_on_the_sign": "no"}, "the wurtzite phase's gap, in eV": {"r²SCAN+rVV10": -2.49, "r²SCAN": -2.44, "PBEsol": -2.13, "LDA": -2.11, "HSE06": -2.59, "methods_agree_on_the_sign": "yes"}, "the wurtzite phase's last filled and first empty levels, in eV": {"HSE06": [0.66, -1.93]}}, "phases": {"wurtzite": {"search": "PET-MAD relaxed 243 starts, of which 227 kept this phase, and r²SCAN+rVV10 refined 6.", "r²SCAN+rVV10": {"a_A": 3.271, "c_A": 5.057, "c_over_a": 1.546, "mean_u": 0.4009, "least_and_most_buckling_of_a_column_A": [-0.08, 0.68], "volume_per_cation_site_A3": 23.42, "by_element": {"Al": {"coordination": 3.8, "bond_A": 1.891, "bader_charge_e": 2.49}, "Zn": {"coordination": 3.3, "bond_A": 1.978, "bader_charge_e": 1.02}, "Sc": {"coordination": 4.0, "bond_A": 2.082, "bader_charge_e": 1.88}, "N": {"coordination": 3.8, "bond_A": 1.938, "bader_charge_e": -2.2}}}, "r²SCAN": {"a_A": 3.274, "c_A": 5.076}, "PBEsol": {"a_A": 3.275, "c_A": 5.049}, "LDA": {"a_A": 3.249, "c_A": 4.993}, "gap_eV": {"r²SCAN+rVV10": 1.44, "r²SCAN": 1.53, "PBEsol": 1.3, "LDA": 1.29, "HSE06": 2.22}, "lowest_sites_found": [{"what": "anion vacancy", "bonded_sites": ["Al", "Al", "Zn", "Zn"], "nearest_dopant_A": 2.0, "nearest_vacancy_A": 3.3}, {"what": "anion vacancy", "bonded_sites": ["Al", "Al", "Zn", "Zn"], "nearest_dopant_A": 2.0, "nearest_vacancy_A": 5.6}, {"what": "anion vacancy", "bonded_sites": ["Al", "Sc", "Zn", "Zn"], "nearest_dopant_A": 2.0, "nearest_vacancy_A": 3.3}]}, "layered hexagonal (held flat)": {"r²SCAN+rVV10": {"a_A": 3.438, "c_A": 4.281, "c_over_a": 1.245, "mean_u": 0.5, "least_and_most_buckling_of_a_column_A": [0.0, 0.0], "volume_per_cation_site_A3": 21.91, "by_element": {"Al": {"coordination": 4.3, "bond_A": 1.953, "bader_charge_e": 2.5}, "Zn": {"coordination": 3.8, "bond_A": 2.044, "bader_charge_e": 1.06}, "Sc": {"coordination": 4.7, "bond_A": 2.111, "bader_charge_e": 1.88}, "N": {"coordination": 4.4, "bond_A": 1.998, "bader_charge_e": -2.21}}}, "r²SCAN": {"a_A": 3.444, "c_A": 4.289}, "PBEsol": {"a_A": 3.442, "c_A": 4.274}, "LDA": {"a_A": 3.413, "c_A": 4.231}, "gap_eV": {"r²SCAN+rVV10": 1.2, "r²SCAN": 1.25, "PBEsol": 0.93, "LDA": 0.98, "HSE06": 1.86}, "last_filled_and_first_empty_levels'_shifts_from_the_wurtzite_phase_eV": {"HSE06": [0.6, 0.24]}}, "rock salt": {"search": "PET-MAD relaxed 211 starts, of which 211 kept this phase, and r²SCAN+rVV10 refined 2.", "r²SCAN+rVV10": {"a_A": 4.226, "volume_per_cation_site_A3": 18.87, "by_element": {"Al": {"coordination": 5.4, "bond_A": 2.034, "bader_charge_e": 2.51}, "Sc": {"coordination": 5.6, "bond_A": 2.167, "bader_charge_e": 1.89}, "Zn": {"coordination": 4.9, "bond_A": 2.129, "bader_charge_e": 1.08}, "N": {"coordination": 5.5, "bond_A": 2.076, "bader_charge_e": -2.23}}}, "r²SCAN": {"a_A": 4.234}, "PBEsol": {"a_A": 4.225}, "LDA": {"a_A": 4.188}, "gap_eV": {"r²SCAN+rVV10": 1.27, "r²SCAN": 1.32, "PBEsol": 0.93, "LDA": 0.98, "HSE06": 1.98}, "last_filled_and_first_empty_levels'_shifts_from_the_wurtzite_phase_eV": {"HSE06": [0.87, 0.63]}, "lowest_sites_found": [{"what": "anion vacancy", "bonded_sites": ["Al", "Al", "Al", "Al", "Zn", "Zn"], "nearest_dopant_A": 2.1, "nearest_vacancy_A": 3.0}, {"what": "anion vacancy", "bonded_sites": ["Al", "Sc", "Zn", "Zn", "Zn", "Zn"], "nearest_dopant_A": 2.1, "nearest_vacancy_A": 3.0}, {"what": "anion vacancy", "bonded_sites": ["Al", "Al", "Al", "Sc", "Zn", "Zn"], "nearest_dopant_A": 2.1, "nearest_vacancy_A": 3.0}]}, "zinc blende": {"search": "PET-MAD relaxed 211 starts, of which 211 kept this phase, and r²SCAN+rVV10 refined 15.", "r²SCAN+rVV10": {"a_A": 4.536, "volume_per_cation_site_A3": 23.33, "by_element": {"Al": {"coordination": 3.9, "bond_A": 1.899, "bader_charge_e": 2.48}, "Sc": {"coordination": 3.7, "bond_A": 2.06, "bader_charge_e": 1.85}, "Zn": {"coordination": 3.2, "bond_A": 1.968, "bader_charge_e": 0.97}, "N": {"coordination": 3.8, "bond_A": 1.939, "bader_charge_e": -2.17}}}, "r²SCAN": {"a_A": 4.546}, "PBEsol": {"a_A": 4.54}, "LDA": {"a_A": 4.499}, "gap_eV": {"r²SCAN+rVV10": 1.14, "r²SCAN": 1.17, "PBEsol": 0.95, "LDA": 0.95, "HSE06": 1.82}, "last_filled_and_first_empty_levels'_shifts_from_the_wurtzite_phase_eV": {"HSE06": [0.01, -0.39]}, "lowest_sites_found": [{"what": "anion vacancy", "bonded_sites": ["Al", "Sc", "Zn", "Zn"], "nearest_dopant_A": 2.0, "nearest_vacancy_A": 3.2}, {"what": "anion vacancy", "bonded_sites": ["Sc", "Sc", "Zn", "Zn"], "nearest_dopant_A": 2.0, "nearest_vacancy_A": 3.2}, {"what": "anion vacancy", "bonded_sites": ["Al", "Zn", "Zn", "Zn"], "nearest_dopant_A": 2.0, "nearest_vacancy_A": 3.2}]}}, "r²SCAN+rVV10_structure_of_the_wurtzite_phase": {"cell_A": [[9.812, 0.0, 0.0], [0.0, 11.329, 0.0], [0.0, 0.0, 10.113]], "fractional_positions": {"Al": "0.0070 0.0079 0.9969; 0.1642 0.2490 0.0059; 0.0013 0.1604 0.2556; 0.1717 0.4040 0.2439; 0.0226 0.0205 0.5185; 0.9971 0.1699 0.7554; 0.0085 0.4999 0.0159; 0.1551 0.9206 0.2597; 0.9984 0.4955 0.4212; 0.1538 0.7509 0.5094; 0.9922 0.6998 0.7628; 0.1635 0.9218 0.7511; 0.3332 0.1686 0.2653; 0.4912 0.4025 0.2574; 0.5081 0.2491 0.5014; 0.3358 0.4978 0.0108; 0.4950 0.7513 0.0080; 0.5088 0.9204 0.2586; 0.5058 0.7485 0.5061; 0.4927 0.9107 0.7505; 0.8395 0.2351 0.0152; 0.6671 0.1585 0.2577; 0.8341 0.2529 0.4976; 0.8368 0.7458 0.0039; 0.8361 0.9263 0.1829; 0.6675 0.4932 0.4219; 0.8363 0.9223 0.7572", "Zn": "0.1615 0.2515 0.5048; 0.1933 0.3968 0.7738; 0.0028 0.6822 0.2601; 0.6430 0.0175 0.5274; 0.6718 0.1691 0.7511; 0.8430 0.3710 0.8051; 0.6603 0.5050 0.0088; 0.8269 0.7038 0.5209; 0.6665 0.7086 0.7804", "Sc": "0.1593 0.7525 0.0002; 0.3265 0.0014 0.0129; 0.5010 0.2568 0.9976; 0.3357 0.9901 0.4798; 0.3312 0.1635 0.7345; 0.5110 0.4247 0.7348; 0.3293 0.6712 0.2498; 0.3226 0.4982 0.4905; 0.3309 0.6678 0.7497; 0.6606 0.0007 0.9715; 0.8313 0.4053 0.2167; 0.6683 0.6790 0.2387", "N": "0.0042 0.0044 0.1870; 0.1654 0.2405 0.1961; 0.9855 0.1589 0.4399; 0.1543 0.4106 0.4280; 0.9952 0.0056 0.6982; 0.1506 0.2457 0.7009; 0.9999 0.1686 0.9449; 0.1673 0.4172 0.9676; 0.0142 0.5003 0.2065; 0.1657 0.7687 0.1972; 0.0077 0.6532 0.4633; 0.1353 0.9109 0.4466; 0.1501 0.7607 0.7017; 0.9848 0.6513 0.9363; 0.1550 0.9255 0.9351; 0.3304 0.0010 0.2300; 0.5001 0.2426 0.2075; 0.3453 0.1711 0.4530; 0.5086 0.4093 0.4501; 0.3297 0.9822 0.6902; 0.5067 0.2549 0.6886; 0.3223 0.1714 0.9451; 0.4935 0.4295 0.9380; 0.3353 0.4833 0.2020; 0.4948 0.7681 0.1918; 0.3270 0.6853 0.4611; 0.5201 0.9048 0.4429; 0.3284 0.4966 0.6922; 0.5033 0.7538 0.6911; 0.3385 0.6600 0.9638; 0.4844 0.9039 0.9371; 0.6662 0.0001 0.1921; 0.8350 0.2254 0.1974; 0.6713 0.1734 0.4449; 0.8340 0.4138 0.4346; 0.6652 0.9889 0.7246; 0.8438 0.2508 0.6842; 0.6802 0.1770 0.9502; 0.8467 0.4091 0.9850; 0.6479 0.4935 0.2235; 0.8440 0.7662 0.1876; 0.6537 0.6543 0.4483; 0.8371 0.7643 0.7036; 0.6662 0.6791 0.9724; 0.8508 0.9130 0.9551"}}, "run_times": ["one phase's search with PET-MAD, and its r²SCAN+rVV10 relaxations in our DFT code, 6 runs (93 atoms): 321 to 3,008 s each on 8 vCPUs (Intel Xeon).", "one route's r²SCAN+rVV10 relaxations and elastic bands in our DFT code, with starts and steps from PET-MAD (93 atoms): 1,569 s on 8 vCPUs (Intel Xeon).", "r²SCAN+rVV10 single points in our DFT code, with a search for lower electronic states and Bader charges (93 atoms): 1,038 s on 8 vCPUs (Intel Xeon).", "the phases, bands and saddle relaxed again in r²SCAN, in our DFT code, with steps from PET-MAD (93 atoms): 816 s on 8 vCPUs (Intel Xeon).", "r²SCAN single points in our DFT code, with a search for lower electronic states (93 atoms): 413 s on 8 vCPUs (Intel Xeon).", "the phases, bands and saddle relaxed again in PBEsol, in our DFT code, with steps from PET-MAD (93 atoms): 517 s on 8 vCPUs (Intel Xeon).", "PBEsol single points in our DFT code, with a search for lower electronic states (93 atoms): 180 s on 8 vCPUs (Intel Xeon).", "the phases, bands and saddle relaxed again in LDA, in our DFT code, with steps from PET-MAD (93 atoms): 1,077 s on 8 vCPUs (Intel Xeon).", "LDA single points in our DFT code, with a search for lower electronic states (93 atoms): 125 s on 8 vCPUs (AMD EPYC).", "HSE06 single points in our DFT code, with a search for lower electronic states (93 atoms): 117 s on one H100."]}